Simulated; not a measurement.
{"material": "amorphous SiO₂/largely crystalline HfO₂ with an oxide layer of 50% La and 50% Lu", "family": "dipole layers between amorphous silica and largely crystalline hafnia", "design": {"dopant": "La", "codopant": "Lu", "share": 50}, "added_cations_1e14_per_cm2": {"La": 3.63, "Lu": 3.63}, "method": "Learned potentials made this structure. NEP89 quenched the two films, and PET-MAD relaxed them, and then, with every mass set to 25 u, melted the middle of the stack at 5000 K, held it at 3200 K for 4.5 ps, cooled it to 1400 K in 9 ps and then to 100 K, and relaxed it. r²SCAN at 500 eV (PAW, Γ point, dipole correction) then relaxed it for up to 12 steps, towards 0.12 eV/Å. Atoms tagged 0 stayed where the potentials put them, and those tagged 2 moved as one body. The undoped stacks' and crystalline oxides' values were calculated beforehand in the DFT code, with the same PAW files. A threshold shift is the vacuum step of a blank, which is the same stack with a layer of HfO₂, less this stack's.", "check_against_measurements": "This method missed its check: for six elements, differences between mean shifts were 0.32 V off, where 0.25 was allowed and predicting no change gives 0.44. That supports a large change's direction, and not its size. The other quantities are unchecked. No measured shift was compared for Lu.", "limits": "There is no silicon channel, gate metal or fixed charge, and the layer was put at the interface by hand. The potentials have no explicit long-range electrostatics. PET-MAD's energies favour large dipoles more than r²SCAN's do, so it probably exaggerates differences between layers. The slab's free faces can set its gap. The melt's height is fixed by an assumed volume for each oxide, which the added thickness mostly repeats.", "note": "This is one small glass. Its step scatters from glass to glass by 0.6 to 1.2 V, depending on the layer, so only the mean of many is a prediction. A state's shares are as the DFT code divides it among the atoms, and another division would give other shares.", "zero_of_the_shifts": "The blank only adds HfO₂ to HfO₂, which should shift nothing, yet its vacuum step lies 0.26 ± 0.05 V from that of the stack with no layer, for an unknown cause. So the zero of these shifts is unsure by about that much, and those from the blank were mostly more negative than the measured ones.", "threshold_shift_of_all_cells_V": {"mean": -0.413, "standard_error": 0.068, "cells": 128, "mean_from_the_stack_with_no_layer": -0.148}, "r2SCAN": {"vacuum_step_hafnia_less_silica_eV": -2.435, "slab_gap_eV": 3.378, "highest_filled_state_shares": {"O": 0.92, "Si": 0.03, "Hf": 0.0, "La": 0.0, "Lu": 0.04}, "lowest_empty_state_shares": {"O": 0.39, "Si": 0.01, "Hf": 0.6, "La": 0.0, "Lu": 0.0}, "threshold_shift_V": 0.808, "largest_force_left_eV_per_angstrom": 0.065, "dopants": {"La": {"effective_coordination_number": 4.91, "oxygen_bond_angstrom": 2.413, "share_of_its_oxygens_on_Si": 0.42, "share_of_its_oxygens_on_Hf": 0.63}, "Lu": {"effective_coordination_number": 4.72, "oxygen_bond_angstrom": 2.179, "share_of_its_oxygens_on_Si": 0.59, "share_of_its_oxygens_on_Hf": 0.47}}, "Si_O_Si_bridges": 36, "oxygens_on_one_Si": 25, "O_O_bonds": 0}, "structure_from_the_learned_potentials": {"cell_angstrom": [10.5, 10.5, 30.0], "elements": "O O O Si O Si Si Si O O O O O O Si O Si Si O O O O O O Si O Si O O Si Si Si O Si O O O Si Si O O O O O O O O Si O O O Si O Si O O O O O O Si O Si O Si O Si O Si O Si O O O O O O O Hf O O O O O O Hf Hf Hf O Hf O Hf O O Hf O O O O O O O O O O Hf O O Hf O O O O Hf O Hf Hf O O O O Hf O Hf O O Hf O O O Hf Hf O O Hf Hf Hf Hf O Hf Hf O O Hf O O La Lu La O O O O O Lu O O Lu O O La Lu La O", "tags": "10100011111111100111100011000101010111110011101110101110000000100111000011211211212212221111122212121121122211221111222221211221111121222221222111111111111111111111", "positions_angstrom": [[0.126, 5.511, 15.444], [4.009, 0.845, 6.053], [1.412, 3.178, 12.54], [4.506, 9.771, 6.168], [3.148, 3.468, 6.52], [2.521, 4.906, 7.117], [3.98, 5.202, 9.94], [8.878, 2.988, 9.552], [7.491, 3.045, 10.338], [7.731, 8.011, 17.534], [7.834, 1.527, 15.243], [8.371, 0.876, 20.798], [10.187, 6.271, 11.52], [5.388, 2.293, 15.009], [3.738, 1.812, 15.106], [4.399, 2.02, 8.413], [7.486, 9.611, 6.359], [3.662, 2.165, 9.919], [3.335, 9.057, 12.313], [4.005, 3.668, 10.515], [6.494, 1.359, 12.834], [7.993, 0.663, 6.218], [10.472, 0.589, 6.602], [8.596, 8.468, 5.945], [6.456, 1.13, 14.425], [8.331, 7.592, 12.913], [9.773, 7.464, 6.501], [3.448, 8.718, 5.457], [9.188, 4.302, 8.63], [1.097, 3.252, 10.982], [3.411, 1.947, 7.116], [8.952, 7.303, 11.473], [0.634, 7.739, 5.611], [9.332, 0.781, 15.637], [2.069, 1.305, 7.774], [4.566, 1.4, 10.999], [3.807, 0.872, 16.451], [9.136, 8.87, 17.475], [1.307, 6.342, 11.086], [7.815, 6.616, 10.526], [2.666, 6.396, 6.409], [0.243, 10.16, 8.998], [9.425, 8.638, 10.624], [2.068, 2.154, 10.17], [10.332, 0.802, 14.417], [9.349, 5.873, 6.428], [5.88, 9.77, 10.104], [7.266, 10.2, 20.912], [1.251, 7.693, 10.097], [8.902, 1.745, 8.496], [3.476, 0.833, 13.872], [9.834, 4.478, 7.142], [3.287, 6.384, 10.751], [9.645, 4.51, 19.891], [10.093, 2.818, 10.605], [1.863, 9.152, 7.297], [10.144, 7.732, 8.078], [6.03, 9.548, 5.586], [9.42, 3.087, 6.336], [0.948, 4.583, 7.291], [9.185, 1.55, 6.896], [3.348, 5.159, 8.474], [6.24, 6.816, 10.478], [7.209, 9.273, 7.922], [2.166, 7.961, 6.182], [9.0, 5.962, 19.576], [0.03, 8.567, 9.432], [6.976, 5.296, 15.532], [1.078, 0.036, 7.658], [4.611, 9.432, 7.766], [5.838, 8.989, 8.72], [5.655, 7.423, 9.109], [5.208, 2.524, 19.033], [8.904, 9.754, 16.09], [1.704, 4.328, 24.491], [2.627, 2.625, 18.54], [5.987, 5.81, 18.8], [4.143, 0.819, 24.541], [9.588, 1.335, 18.966], [9.888, 1.612, 16.923], [1.739, 2.581, 22.534], [2.35, 9.97, 18.545], [1.703, 0.828, 24.487], [6.956, 7.822, 24.492], [4.906, 7.56, 16.985], [5.581, 4.322, 23.018], [0.332, 4.324, 23.015], [8.249, 6.071, 24.115], [3.127, 4.337, 20.702], [6.821, 2.469, 20.359], [7.345, 9.22, 19.722], [2.077, 6.196, 20.432], [4.722, 7.78, 14.432], [4.146, 4.321, 24.542], [5.58, 0.82, 23.019], [9.393, 0.824, 24.543], [2.618, 5.909, 15.661], [1.741, 9.572, 22.533], [2.523, 8.985, 15.554], [9.396, 4.323, 24.541], [5.151, 9.827, 18.041], [0.751, 7.813, 20.818], [9.712, 2.576, 22.725], [2.504, 5.531, 18.572], [0.489, 4.536, 20.849], [8.247, 9.57, 24.117], [9.717, 9.576, 22.728], [4.464, 2.57, 22.728], [2.079, 9.357, 20.37], [5.808, 4.278, 20.852], [6.991, 6.073, 22.532], [9.715, 6.073, 22.722], [3.173, 0.831, 20.549], [4.368, 4.43, 18.98], [6.001, 7.484, 20.766], [6.02, 8.07, 18.647], [8.246, 2.573, 24.118], [4.465, 9.57, 22.725], [6.992, 9.567, 22.534], [6.955, 4.325, 24.488], [1.705, 7.821, 24.485], [3.833, 0.812, 18.499], [1.742, 6.069, 22.529], [3.906, 7.153, 12.672], [10.158, 3.524, 18.711], [4.466, 6.07, 22.725], [0.33, 0.826, 23.018], [10.295, 7.774, 17.15], [2.713, 3.043, 15.256], [8.337, 3.894, 20.661], [1.241, 7.406, 15.802], [2.102, 2.515, 20.487], [9.397, 7.821, 24.538], [0.502, 1.241, 20.516], [0.332, 7.822, 23.013], [5.584, 7.82, 23.018], [2.996, 6.07, 24.114], [2.995, 2.572, 24.116], [4.145, 7.82, 24.542], [7.14, 5.829, 20.468], [2.997, 9.569, 24.116], [6.989, 2.571, 22.535], [6.952, 0.821, 24.488], [4.472, 9.204, 15.905], [1.408, 4.792, 10.465], [5.934, 10.152, 14.756], [8.644, 6.926, 14.98], [2.137, 4.66, 13.82], [1.493, 10.034, 13.512], [5.592, 5.309, 10.375], [7.777, 2.166, 18.627], [5.66, 7.599, 11.769], [4.197, 5.216, 13.475], [0.281, 8.161, 14.334], [4.814, 5.881, 15.54], [4.693, 4.258, 17.022], [5.908, 0.65, 20.934], [5.188, 10.068, 11.999], [3.271, 7.804, 20.295], [1.886, 6.495, 12.66], [1.359, 4.082, 16.958], [5.924, 3.039, 11.552], [6.853, 3.447, 16.74], [9.629, 9.898, 18.608]]}, "structure_after_r2SCAN": {"cell_angstrom": [10.5, 10.5, 30.0], "elements": "O O O Si O Si Si Si O O O O O O Si O Si Si O O O O O O Si O Si O O Si Si Si O Si O O O Si Si O O O O O O O O Si O O O Si O Si O O O O O O Si O Si O Si O Si O Si O Si O O O O O O O Hf O O O O O O Hf Hf Hf O Hf O Hf O O Hf O O O O O O O O O O Hf O O Hf O O O O Hf O Hf Hf O O O O Hf O Hf O O Hf O O O Hf Hf O O Hf Hf Hf Hf O Hf Hf O O Hf O O La Lu La O O O O O Lu O O Lu O O La Lu La O", "tags": "10100011111111100111100011000101010111110011101110101110000000100111000011211211212212221111122212121121122211221111222221211221111121222221222111111111111111111111", "positions_angstrom": [[0.174, 5.557, 15.563], [4.009, 0.845, 6.053], [1.457, 3.238, 12.523], [4.506, 9.771, 6.168], [3.148, 3.468, 6.52], [2.521, 4.906, 7.117], [3.991, 5.218, 9.931], [8.906, 2.985, 9.55], [7.53, 3.052, 10.367], [7.803, 8.108, 17.629], [7.905, 1.65, 15.298], [8.424, 1.026, 20.848], [10.221, 6.249, 11.476], [5.45, 2.386, 15.022], [3.819, 1.89, 15.164], [4.399, 2.02, 8.413], [7.486, 9.611, 6.359], [3.69, 2.181, 9.92], [3.342, 9.134, 12.284], [4.023, 3.686, 10.51], [6.546, 1.399, 12.874], [7.993, 0.663, 6.218], [10.472, 0.589, 6.602], [8.596, 8.468, 5.945], [6.536, 1.215, 14.47], [8.409, 7.546, 12.941], [9.773, 7.464, 6.501], [3.448, 8.718, 5.457], [9.188, 4.302, 8.63], [1.132, 3.279, 10.962], [3.411, 1.947, 7.116], [8.984, 7.277, 11.475], [0.634, 7.739, 5.611], [9.387, 0.898, 15.73], [2.069, 1.305, 7.774], [4.593, 1.437, 11.023], [3.9, 1.035, 16.552], [9.207, 8.953, 17.542], [1.339, 6.355, 11.043], [7.82, 6.603, 10.551], [2.666, 6.396, 6.409], [0.243, 10.16, 8.998], [9.431, 8.617, 10.626], [2.096, 2.168, 10.166], [10.39, 0.889, 14.514], [9.349, 5.873, 6.428], [5.882, 9.783, 10.097], [7.307, 10.358, 20.956], [1.273, 7.708, 10.068], [8.902, 1.745, 8.496], [3.566, 0.825, 13.999], [9.834, 4.478, 7.142], [3.302, 6.409, 10.735], [9.752, 4.563, 19.977], [10.128, 2.824, 10.603], [1.863, 9.152, 7.297], [10.144, 7.732, 8.078], [6.03, 9.548, 5.586], [9.42, 3.087, 6.336], [0.948, 4.583, 7.291], [9.185, 1.55, 6.896], [3.348, 5.159, 8.474], [6.252, 6.826, 10.479], [7.209, 9.273, 7.922], [2.166, 7.961, 6.182], [9.079, 5.916, 19.41], [0.031, 8.569, 9.425], [7.009, 5.374, 15.588], [1.078, 0.036, 7.658], [4.611, 9.432, 7.766], [5.838, 8.989, 8.72], [5.655, 7.423, 9.109], [5.368, 2.712, 19.032], [8.954, 9.883, 16.2], [1.779, 4.51, 24.538], [2.802, 2.862, 18.612], [6.048, 5.941, 18.851], [4.218, 1.001, 24.588], [9.667, 1.376, 19.065], [9.934, 1.71, 17.035], [1.814, 2.763, 22.581], [2.334, 10.261, 18.591], [1.778, 1.01, 24.534], [7.031, 8.004, 24.539], [5.004, 7.712, 16.989], [5.656, 4.504, 23.065], [0.407, 4.507, 23.062], [8.324, 6.253, 24.162], [3.159, 4.505, 20.751], [6.915, 2.648, 20.411], [7.378, 9.405, 19.748], [2.134, 6.462, 20.48], [4.65, 7.939, 14.432], [4.221, 4.503, 24.589], [5.655, 1.002, 23.066], [9.468, 1.006, 24.59], [2.674, 5.985, 15.671], [1.816, 9.755, 22.58], [2.539, 9.126, 15.707], [9.471, 4.505, 24.588], [5.163, 9.961, 18.151], [0.735, 7.997, 20.883], [9.787, 2.758, 22.772], [2.53, 5.737, 18.638], [0.546, 4.78, 20.963], [8.322, 9.753, 24.164], [9.792, 9.758, 22.775], [4.539, 2.753, 22.775], [1.946, 9.668, 20.397], [5.9, 4.452, 20.909], [7.066, 6.255, 22.579], [9.79, 6.255, 22.769], [3.191, 1.114, 20.592], [4.4, 4.567, 19.035], [6.078, 7.622, 20.798], [6.067, 8.217, 18.68], [8.321, 2.755, 24.165], [4.54, 9.752, 22.772], [7.067, 9.749, 22.581], [7.03, 4.507, 24.535], [1.78, 8.004, 24.532], [3.911, 0.982, 18.606], [1.816, 6.252, 22.576], [3.902, 7.237, 12.65], [10.529, 3.4, 19.078], [4.541, 6.253, 22.772], [0.404, 1.008, 23.065], [10.352, 7.864, 17.176], [2.781, 3.116, 15.253], [8.444, 4.049, 20.803], [1.348, 7.511, 15.88], [2.022, 2.765, 20.471], [9.472, 8.003, 24.585], [0.593, 1.155, 20.687], [0.407, 8.004, 23.06], [5.659, 8.002, 23.065], [3.071, 6.252, 24.161], [3.07, 2.754, 24.164], [4.22, 8.002, 24.589], [7.226, 5.973, 20.476], [3.072, 9.751, 24.163], [7.064, 2.753, 22.582], [7.027, 1.004, 24.535], [4.503, 9.35, 15.933], [1.446, 4.802, 10.419], [6.049, 10.255, 14.902], [8.768, 6.911, 15.033], [2.2, 4.723, 13.799], [1.527, 10.111, 13.559], [5.599, 5.323, 10.383], [7.957, 2.42, 18.723], [5.669, 7.622, 11.766], [4.249, 5.318, 13.492], [0.407, 8.186, 14.377], [4.878, 6.03, 15.543], [4.673, 4.439, 17.066], [5.967, 0.834, 20.978], [5.224, 10.113, 11.989], [3.225, 8.111, 20.339], [1.902, 6.524, 12.624], [1.519, 4.217, 16.99], [5.955, 3.097, 11.566], [6.835, 3.535, 16.808], [9.735, 9.935, 18.712]]}, "run_times": ["melt and quench of 2 cells with the learned potential PET-MAD, 64 runs (164 atoms): 2,017 to 5,329 s each on 4 vCPUs (AMD EPYC, Intel Xeon).", "r²SCAN relaxation, 128 runs (164 atoms): 129 to 757 s each on 16 vCPUs (AMD EPYC, Intel Xeon).", "HSE06 single point, 4 runs (164 atoms): 446 to 732 s each on 16 vCPUs (AMD EPYC, Intel Xeon)."]}